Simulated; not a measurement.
{"material": "amorphous Ge₁₈Se₇₀Te₁₂", "nominal_atomic_percent": {"Ge": 18.0, "Se": 70.0, "Te": 12.0}, "how_its_cells_were_made": "A learned potential (a NEP) cooled 6 melts of about 100 atoms (starting temperature 1200 K) at 0.7 K/ps, under 0.3 GPa, and another, PET-MAD, annealed them. VASP, in r²SCAN+rVV10 without spin, then relaxed each glass's atoms and volume at 0 K. The melts were cooled under a load, which was chosen to bring six trial glasses near their measured densities. So fast a quench leaves more disorder than a real glass has, and the composition may really crystallise or unmix.", "cell": "Number 2 of 6. One cell's values scatter about the glass's.", "atoms_in_the_cell": {"Ge": 18, "Se": 70, "Te": 12}, "structure": {"method": "A learned potential's quench, last relaxed in r²SCAN+rVV10 by our DFT code.", "cubic_cell_side_angstrom": 14.602, "positions_angstrom": {"Ge": [[6.5, 0.84, 4.91], [3.6, 6.42, 14.21], [9.1, 7.83, 7.97], [7.6, 12.82, 2.71], [2.07, 14.22, 0.21], [5.27, 0.59, 1.45], [2.27, 4.96, 11.89], [14.09, 13.86, 12.55], [5.26, 3.29, 10.38], [4.01, 13.57, 7.14], [7.89, 1.8, 8.32], [7.62, 5.01, 9.89], [10.84, 6.97, 12.83], [12.21, 9.24, 7.02], [13.26, 5.06, 12.42], [1.08, 4.91, 5.41], [12.83, 11.11, 3.75], [10.99, 14.32, 11.08]], "Se": [[2.92, 14.22, 12.58], [4.24, 5.04, 2.61], [8.02, 13.61, 4.91], [2.64, 14.59, 8.82], [7.95, 10.46, 2.83], [2.77, 11.63, 6.51], [3.02, 2.89, 10.97], [9.02, 13.35, 10.14], [5.43, 8.86, 9.63], [10.6, 9.22, 11.97], [5.99, 12.55, 7.94], [2.38, 11.94, 0.81], [11.83, 11.59, 1.65], [8.35, 7.23, 10.19], [8.93, 10.15, 7.5], [9.04, 13.85, 1.05], [8.85, 6.25, 13.9], [12.79, 6.65, 14.15], [7.6, 13.71, 13.83], [11.58, 2.24, 13.99], [7.49, 2.6, 6.13], [11.3, 5.37, 11.13], [14.5, 9.26, 7.69], [6.81, 4.15, 11.97], [2.09, 12.0, 3.15], [13.41, 0.06, 4.22], [11.11, 10.91, 8.31], [6.02, 1.15, 9.63], [1.14, 7.1, 4.43], [13.76, 3.0, 13.51], [9.3, 3.55, 9.09], [12.47, 9.62, 0.55], [7.98, 6.42, 6.44], [5.23, 12.4, 10.17], [5.63, 4.85, 8.64], [0.56, 12.51, 6.47], [13.71, 5.43, 6.64], [3.84, 6.72, 11.85], [14.34, 0.04, 0.19], [3.86, 10.51, 10.22], [11.16, 2.4, 6.4], [5.46, 5.32, 0.6], [14.37, 10.17, 13.78], [0.26, 5.46, 10.71], [14.0, 1.05, 10.93], [11.81, 9.14, 4.66], [4.59, 8.31, 7.44], [6.62, 9.12, 12.51], [10.45, 1.88, 11.99], [1.41, 12.49, 12.06], [12.16, 12.88, 5.2], [5.34, 6.31, 4.19], [11.38, 7.22, 7.99], [12.01, 12.72, 12.54], [5.28, 10.56, 13.73], [4.93, 9.38, 1.19], [1.77, 4.86, 14.21], [3.01, 1.32, 1.55], [9.29, 5.19, 2.87], [6.56, 1.99, 2.84], [2.85, 8.37, 0.72], [0.48, 10.33, 3.56], [0.38, 6.52, 2.26], [4.18, 0.49, 5.31], [5.35, 12.92, 2.04], [12.64, 14.56, 9.34], [0.75, 3.22, 3.78], [2.89, 4.47, 6.87], [6.23, 1.03, 13.91], [9.28, 14.45, 8.09]], "Te": [[8.82, 10.08, 13.53], [6.54, 10.0, 4.92], [13.4, 4.57, 2.79], [2.52, 6.85, 7.82], [13.18, 3.21, 7.72], [0.95, 0.4, 6.98], [9.16, 7.44, 1.48], [10.17, 5.89, 5.09], [4.27, 8.68, 4.16], [14.15, 9.22, 11.43], [11.62, 1.84, 3.97], [14.11, 11.21, 9.29]]}}, "density": {"method": "The volume that VASP's r²SCAN+rVV10 gave after the learned potential's quench.", "known_error": "It was about 4% under the measured density in 32 chalcogenide glasses and films.", "g_per_cm3": 4.46}, "thermal_conductivity": {"method": "Calculated by the harmonic theory of Allen and Feldman, in r²SCAN+rVV10 without spin, by our plane-wave PAW DFT code. That relaxed the cell's atoms again at its volume, to 0.003 eV/Å, and found its force constants by perturbation theory, at 300 eV and Γ. They were interpolated to 4×4×4 wavevectors, with the long-ranged forces of the Born charges. A mode's diffusivity sums its couplings to the others by the heat flux, and we gave that sum's delta function a Gaussian's standard deviation of 0.36 meV, which is four spacings of the lower half of the modes. The modes have Bose–Einstein statistics, and the structure is frozen at every temperature. Anharmonicity, the long free paths of sound waves, any electrons' heat and a film's interfaces are left out.", "known_error": "It usually reads low, and it failed its check on changes. For about 35 chalcogenide glasses and films at room temperature, it gave a median of about 0.75 of the measured value, and 0.6 to 1.15 for eight in ten. Most bulk selenides read about 0.7, as did Ge₂Sb₂Te₅, the best-measured film, while one laboratory's films and two Te-rich glasses mostly read high. It followed the changes among bulk Ge–Ga–Se glasses, but among like tellurides it did worse than assuming none. Other temperatures are unchecked, and many such glasses soften or crystallise below 600 K.", "at_300_k_w_per_m_k": 0.125, "along_x_y_and_z_at_300_k_w_per_m_k": [0.127, 0.113, 0.136], "by_temperature_w_per_m_k": {"100 K": 0.115, "150 K": 0.121, "200 K": 0.123, "250 K": 0.124, "300 K": 0.125, "400 K": 0.126, "500 K": 0.126, "600 K": 0.127}}, "dielectric_response": {"method": "Perturbation theory in r²SCAN+rVV10 by our DFT code, on one shifted k-point, with the ions' part from the harmonic modes at Γ. One soft mode can dominate that part in a cell.", "known_error": "These weren't checked against measurements, and defect levels in a quenched cell's gap can inflate them. In 99 chalcogenide cells the electronic constant was a median 6% above that of a method in VASP, and the static one 9%. In this cell, the program warned that the k-points may be too few for this response.", "electronic_dielectric_constant": 7.59, "static_dielectric_constant": 11.2, "mean_born_charges_e": {"Ge": 2.43, "Se": -0.69, "Te": 0.38}}, "run_times": ["r²SCAN+rVV10 relaxation, perturbation theory with a field and Allen–Feldman sums in our DFT code (100 atoms): 1,014 s on 16 vCPUs (AMD EPYC)."]}